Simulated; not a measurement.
{"formula": "Cu2HgSnTe2Se2", "space_group": "C2", "property": "Mössbauer parameters", "of": {"nucleus": "119Sn"}, "method": {"name": "r²SCAN+rVV10", "program": "dft", "known_error": "In our tests its isomer shifts missed 27 measured ones by 0.12 mm/s on average, and its splittings were typically a quarter off, and too large for tin(II)."}, "notes": ["The parameters are for atoms at rest. Velocities are for the γ ray of 23.87 keV. The splitting has the sign of eQVzz, for the excited level's tabulated quadrupole moment Q of −132 mb (Stone, IAEA, INDC(NDS)-0833, 2021).", "The isomer shift is against CaSnO₃ or SnO₂, from the density at the nucleus by a straight line that is fitted to the measured shifts of 27 sites. How well it ranks similar crystals hasn't been tested.", "Spin–orbit coupling is left out, which can move the gradients at and beside Hg, Sn and Te. In our tests it moved some heavy elements' by next to nothing, and Bi's in Bi₂Se₃ by over half.", "The remaining notes are on the crystal's structure and ground state.", "r²SCAN+rVV10 puts Cu's and Ag's filled d levels too high, so such a compound's gap is typically 0.6 to 1.1 eV too narrow, and can close."], "values": {"sites": {"Sn": {"isomer_shift_mm_per_s": 2.02, "quadrupole_splitting_mm_per_s": 0.2, "Vzz_1e21_V_per_m2": -2.41, "asymmetry": 0.03, "Vzz_axis": "at 69° to its shortest bond (to Se)"}}}, "structure": {"cell": {"a": 13.254, "b": 6.028, "c": 6.018, "beta": 116.4}, "sites": [["Cu", "4c", 0.2499, 0, 0.2766], ["Hg", "2a", 0, 0.4976, 0], ["Sn", "2b", 0, 0.0284, 0.5], ["Te", "4c", 0.1451, 0.7609, 0.8873], ["Se", "4c", 0.14, 0.2514, 0.3918]], "relaxed_in": "r²SCAN+rVV10", "starting_structure": "a calculated one from the Open Quantum Materials Database"}, "ground_state": {"method": "r²SCAN+rVV10", "program": "dft", "energy_above_hull_meV_per_atom": 23, "magnetic_order": "none"}, "notes_on_the_results": {"notes": ["By Löwdin's projections, Sn's valence shell holds 1.41 s and 2.13 p electrons, of which the p orbital along the axis of Vzz holds 0.74 electrons, and the two across it 0.70 each on average. These counts move charge from anions to cations, so they compare only between sites with like neighbours, and to about 0.03 electron. In our tests an imbalance of under 0.2 electron followed the gradient poorly. In a few test crystals an s electron was worth about +3.6 mm/s of shift, and a p electron −0.4."]}, "run_times": {"this_property": ["r²SCAN+rVV10 single point with electric field gradients, 2 runs (8 atoms): 33 s (864 k-points) and 80 s (1,920 k-points) on 16 vCPUs (AMD EPYC).", "r²SCAN+rVV10 single point (8 atoms, 432 k-points): 28 s on 16 vCPUs (AMD EPYC).", "Together these used 38 vCPU-minutes."]}}